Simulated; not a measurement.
{"formula": "Ba5P2OSe", "space_group": "Cmc2_1", "property": "refractive index and optical absorption", "method": {"name": "r²SCAN+rVV10 by independent particles, moved to HSE06's gap, without excitons, local fields, phonons or spin–orbit coupling", "program": "dft", "known_error": "In our tests on 54 crystals with direct gaps over 1.2 eV, it missed the refractive index measured below the gap by 3% on average, while Abbe numbers were about a quarter too high, and absorption near the edge was often only half the measured."}, "notes": ["The onsets share the error of HSE06's gap. In our tests on 150 semiconductors to which it gave 1 to 4 eV, HSE06 missed the measured gap by 0.3 eV on average, and was up to about 1 eV too narrow in ionic ones.", "Coordinates of k are in the reciprocal axes of the conventional cell."], "caution": "Some of these results are doubtful; see the notes after them.", "values": {"refractive_index_at_long_wavelengths": 2.6, "electronic_permittivity": 6.76, "refractive_index_at_589_nm": 2.97, "refractive_index_at_589_nm_by_polarisation": {"along a": 2.88, "along b": 3.06, "along c": 2.95}, "birefringence_at_long_wavelengths": 0.065, "birefringence_at_589_nm": 0.18, "abbe_number": null, "onset_of_direct_absorption_at_1_per_μm_eV": 1.3, "onset_above_band_gap_eV": 0.05, "onset_of_direct_absorption_at_10_per_μm_eV": 2.33, "direct_absorption_at_589_nm_per_μm": 4.1, "efficiency_of_an_ideal_solar_cell_0.5_μm_thick_by_direct_absorption_percent": 30.6}, "structure": {"cell": {"a": 4.667, "b": 18.431, "c": 13.383}, "sites": [["Ba", "4a", 0, 0.029, 0], ["Ba", "4a", 0, 0.1541, 0.2611], ["Ba", "4a", 0, 0.1522, 0.6201], ["Ba", "4a", 0, 0.2224, 0.9509], ["Ba", "4a", 0, 0.5003, 0.2384], ["P", "4a", 0, 0.3453, 0.5958], ["P", "4a", 0, 0.3982, 0.9458], ["O", "4a", 0, 0.0147, 0.6715], ["Se", "4a", 0, 0.328, 0.2917]], "relaxed_in": "r²SCAN+rVV10", "starting_structure": "a calculated one from the Alexandria database"}, "ground_state": {"method": "r²SCAN+rVV10", "program": "dft", "energy_above_hull_meV_per_atom": 43, "magnetic_order": "none"}, "notes_on_the_results": {"notes": ["Every transition is moved up by 0.37 eV, which makes the least direct gap 1.25 eV, as in HSE06. That is also its band gap.", "The transition across r²SCAN+rVV10's least direct gap, at the zone-boundary point k = (0, 1, 0), is weak: its Kane energy 2|p|²/m is 0.73 eV, as a mean over polarisations (2.2 along a, 0.00 along b and 0.00 along c). The first transition at that point whose mean Kane energy is 1 eV or more lies 1.78 eV higher.", "Some polarisation reaches 1 per μm at 1.26 eV, and at 2.04 eV all of them do, a spread of 0.78 eV. By axis, it is first reached at 1.26 eV along a, 2.04 eV along b and 1.31 eV along c.", "Up to 8 eV, the mean ε₂, smoothed, has peaks of 6.9 at 4.7 eV and 7.0 at 5.8 eV.", "Light of 589 nm lies above the direct gap, so the index there is the real part of a complex one, which we haven't tested and which can change fast with the wavelength. The mean index rises by 0.1767 from 656 to 486 nm, for an Abbe number of 11.1, which doesn't count, since the crystal absorbs at or near those wavelengths.", "Sunlight (AM1.5G) offers 37.5 mA/cm² above the band gap of 1.25 eV, of which a film 500 nm thick on a mirror, with no reflection at its front, absorbs 34.9. With only the radiative loss of a perfect absorber with that gap, a film's efficiency would be 30.6%.", "The remaining notes are on the crystal's structure and ground state.", "The crystal's relaxation moved far from the starting structure.", "At its size, the gap in r²SCAN+rVV10 is typically 20 to 40% too narrow, by our tests, and can be under half the real one."]}, "run_times": {"this_property": ["HSE06 single point with band energies (18 atoms, 24 k-points, bands at 3 k-points): 49 s on 32 vCPUs (AMD EPYC).", "r²SCAN+rVV10 single point with independent-particle optics, 2 runs (18 atoms, 81 k-points): 55 s (1 k-point for the optics, 80 empty bands) and 12 min (150 empty bands) on 16 vCPUs (AMD EPYC).", "Together these used 4.0 vCPU-hours."]}}